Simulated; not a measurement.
{"formula": "C6H9ClINO", "space_group": "P2_1/c", "property": "orbital make-up of the electronic states", "method": {"name": "r²SCAN+rVV10, with Löwdin's projections of the states", "program": "our DFT code", "known_error": "In our tests on 61 crystals, our DFT code and VASP agreed within 0.05 eV on a centre and 1 point on a share nine times in ten, but another choice of orbitals often changes a share by 10 to 60% of itself, and typically moves a centre by 0.1 eV, or by 0.3 for an early metal's d and 0.7 for a metal's p."}, "notes": ["Our DFT code projects the states on free atoms' orbitals, made orthogonal by Löwdin's method, and our own script averages over energy, so counts and shares are approximate.", "A shell's centre is the mean energy of the middle 80% of its filled states, over all its element's atoms, and its marks are the means around their 10% and 90% points. Its count includes its share of the bonds, so a formally empty shell has one too.", "What a shell has below the lowest energy that is counted, as in the 2s bands of N, O and F, is left out, so its count can be short.", "Energies are from the valence-band top, and states are counted down to −12 eV. A shell may have gaps between its marks, so its centre is a mean and needn't be a level. Weight in a distant band can pull a mark far out, and the centre too.", "The shares of the highest filled and the lowest empty state are means over any states that are degenerate with them. Those within 0.3 eV can differ, since a flatter band nearby can outweigh that state.", "The rest of the states lies in shells that aren't named, such as most elements' outer s, or in no orbital, as between the atoms.", "These states are calculated without spin–orbit coupling, which would split I 5p.", "The remaining notes are on the crystal's structure and ground state.", "In a crystal of molecules, the gap in r²SCAN+rVV10 was typically 35 to 45% narrower than by G₀W₀ in our tests."], "values": {"filled_shells": {"C 2p": {"electrons_per_atom": 2.8, "centre_eV": -4.63, "lower_mark_eV": -9.4, "upper_mark_eV": -1.0}, "H 1s": {"electrons_per_atom": 0.5, "centre_eV": -6.54, "lower_mark_eV": -9.3, "upper_mark_eV": -3.2}, "O 2p": {"electrons_per_atom": 5.0, "centre_eV": -4.38, "lower_mark_eV": -7.8, "upper_mark_eV": -1.9}, "N 2p": {"electrons_per_atom": 3.9, "centre_eV": -8.02, "lower_mark_eV": -9.7, "upper_mark_eV": -4.2}, "I 5p": {"electrons_per_atom": 4.9, "centre_eV": -1.64, "lower_mark_eV": -4.4, "upper_mark_eV": -0.4}, "Cl 3p": {"electrons_per_atom": 5.6, "centre_eV": -1.61, "lower_mark_eV": -2.6, "upper_mark_eV": -1.2}}, "shares_within_0.3_eV_of_the_valence_band_top_percent": {"I 5p": 48, "C 2p": 47, "Cl 3p": 4, "the rest": 1}, "shares_within_0.3_eV_of_the_conduction_band_bottom_percent": {"C 2p": 81, "I 5p": 5, "H 1s": 3, "the rest": 10}, "shares_of_the_highest_filled_state_percent": {"C 2p": 50, "I 5p": 46, "Cl 3p": 3, "the rest": 1}, "shares_of_the_lowest_empty_state_percent": {"C 2p": 86, "I 5p": 2, "H 1s": 2, "the rest": 10}}, "structure": {"cell": {"a": 7.452, "b": 6.605, "c": 18.578, "beta": 110.53}, "sites": [["C", "4e", 0.1239, 0.2063, 0.4761], ["C", "4e", 0.1251, 0.0555, 0.4242], ["C", "4e", 0.2338, 0.1844, 0.5532], ["C", "4e", 0.2354, 0.6181, 0.9489], ["C", "4e", 0.3425, 0.0103, 0.5783], ["C", "4e", 0.3435, 0.6411, 0.0265], ["H", "4e", 0.0348, 0.1613, 0.9553], ["H", "4e", 0.0638, 0.0417, 0.6829], ["H", "4e", 0.0946, 0.7005, 0.1627], ["H", "4e", 0.0966, 0.1337, 0.3131], ["H", "4e", 0.2348, 0.1967, 0.0935], ["H", "4e", 0.26, 0.5042, 0.702], ["H", "4e", 0.3935, 0.6654, 0.6881], ["H", "4e", 0.4294, -0.0073, 0.6385], ["H", "4e", 0.4296, 0.776, 0.0464], ["O", "4e", 0.2597, 0.6228, 0.6704], ["N", "4e", 0.0098, 0.0868, 0.3436], ["I", "4e", 0.2466, 0.6522, 0.372], ["Cl", "4e", 0.2914, 0.229, 0.7664]], "relaxed_in": "r²SCAN+rVV10", "starting_structure": "a measured one from the Crystallography Open Database"}, "ground_state": {"method": "r²SCAN+rVV10", "program": "our DFT code", "energy_above_hull_meV_per_atom": 158, "magnetic_order": "none"}, "run_times": {"this_property": ["Our DFT code, r²SCAN+rVV10 single point with density of states (76 atoms, 48 k-points, 288-point k-mesh for the density of states): 5.8 min on 16 vCPUs (Intel Xeon)."]}}